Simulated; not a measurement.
{"formula": "Ag5GaAl2", "space_group": "Immm", "property": "relaxed structure and formation energy", "method": {"name": "r²SCAN", "program": "dft", "known_error": "On alloys and other crystals with few anions or none in our tests, it missed measured formation enthalpies by 0.05 eV per atom and volumes by 1.5% on average. Its competing phases and elements may have used any of our builds. Put on one zero, their energies agreed within 0.13 meV per atom in nine of ten, but about one magnetic run in fifty ended in another state."}, "notes": ["A learned potential took the relaxation's first steps, and DFT finished it. No distortion of lower symmetry was looked for, except any that an order of spins or orbitals brings, so the crystal may be unstable against one.", "The hull is built from a list of measured and predicted phases of these elements, in the same method. Most of those were relaxed by a learned potential and then loosely by DFT, which in a few left the potential's cell as it was.", "In our tests the cohesive energies of 22 transition metals missed by 0.4 eV per atom on average, and a compound carries its elements' errors in proportion.", "The states at the Fermi level are averaged over about 0.1 eV.", "A label such as Ag1 counts that element's sites, in the structure's order.", "The formation energy is relative to fcc Ag, α-Ga and fcc Al.", "Our list of phases has no other structure of this formula, so none was compared."], "values": {"formation_energy_eV_per_atom": 0.041, "energy_above_hull_meV_per_atom": 94, "cohesive_energy_eV_per_atom": 3.01, "band_gap_eV": 0.0, "states_at_fermi_level_per_eV_per_atom": 0.28, "unenhanced_sommerfeld_coefficient_mJ_per_K2_per_mol_of_atoms": 0.67, "density_g_per_cm3": 8.03, "volume_Å3_per_atom": 17.14, "magnetic_order": "none", "dimensions_of_bonding": 3, "is_polar": false, "nearest_neighbours_Å": {"Ag–Al": 2.7, "Ga–Al": 2.87}, "neighbours": {"Ag1": "2 Al at 2.75 Å and 10 Ag (8 at 2.87 and 2 at 2.91 Å) [cuboctahedron]", "Ag2": "3 Al (1 at 2.70 and 2 at 2.83 Å), 7 Ag at 2.82 to 2.91 Å and 2 Ga at 3.20 Å [anticuboctahedron]", "Ga": "4 Al at 2.87 Å, 2 Ga at 2.91 Å and 8 Ag at 3.20 Å", "Al": "7 Ag (2 at 2.70, 1 at 2.75 and 4 at 2.83 Å), 2 Ga at 2.87 Å and 2 Al at 2.91 Å"}, "lowest_mixture_of_other_formulas": [{"formula": "Ag3Al", "space_group": "R3", "share_of_atoms": 0.75, "formation_energy_eV_per_atom": -0.064, "structure_is_from": "the Materials Project"}, {"formula": "AgAl", "space_group": "Pmmn", "share_of_atoms": 0.125, "formation_energy_eV_per_atom": -0.043, "structure_is_from": "Alexandria"}, {"formula": "Ga", "share_of_atoms": 0.125}], "energy_above_that_mixture_meV_per_atom": 94}, "structure": {"cell": {"a": 2.906, "b": 9.019, "c": 10.466}, "sites": [["Ag", "2a", 0, 0, 0], ["Ag", "8l", 0, 0.2749, 0.3651], ["Ga", "2d", 0.5, 0, 0.5], ["Al", "4i", 0, 0, 0.2632]], "relaxed_in": "r²SCAN", "before_relaxation": {"source": "a calculated one from the Alexandria database", "space_group": "Immm", "cell": {"a": 2.982, "b": 9.017, "c": 10.546}, "sites": [["Ag", "2a", 0, 0, 0], ["Ag", "8l", 0, 0.2746, 0.3649], ["Ga", "2d", 0.5, 0, 0.5], ["Al", "4i", 0, 0, 0.264]]}}, "notes_on_the_results": {"notes": ["No lower state came from starting with parallel spins."]}, "run_times": {"relaxation_and_ground_state": ["The learned potential PET-MAD, first guess at the structure, which DFT may not use (8 atoms): 9 s on 4 vCPUs (AMD EPYC).", "r²SCAN single point, 5 runs (8 atoms): from 8 s (240 k-points, light settings) to 18 s (648 k-points) on 4 vCPUs (Intel Xeon), summing to 70 s.", "r²SCAN relaxation, 2 runs (8 atoms): 4 s (324 k-points, 6 steps) and 16 s (648 k-points, 5 steps) on 16 vCPUs.", "r²SCAN single point with band energies (8 atoms, 375 k-points, bands at 259 k-points): 5 s on 16 vCPUs (Intel Xeon).", "Together these used 12 vCPU-minutes."]}}